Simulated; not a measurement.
{"film": "amorphous In–Ga–Zn oxide (In:Ga:Zn = 1:4:1)", "defect": "one Cl in place of an O", "series": "Cl atoms in place of O in amorphous In–Ga–Zn oxide (In:Ga:Zn = 1:4:1), from site to site", "method": "Plane-wave PAW DFT in our DFT code, at the one k-point (¼, ¼, ¼) and at the film's own fixed lattice. r²SCAN found the structures, with the middle of a smooth cutoff at 330 eV in the searches and then at 540 eV. HSE06, DD-PBE0 and HISS are single points at those structures, at 510 eV. DD-PBE0 has 1/ε∞ = 0.294 of exact exchange, by the film's calculated ε∞, and HISS is a double range-separated hybrid. An even number of electrons was relaxed without spin, and then tested for a lower magnetic state in r²SCAN, but not in the hybrids. \"HSE06, relaxed\" is no single point, but has each structure converged again in HSE06. At each charge DFT relaxed starting structures about the site. Where a first round of those gave a form of the wanted sort, with an even number of electrons, a learned potential proposed more. The lowest form of that sort was taken, which needn't be the lowest in the cell. Where hops were searched, it then settled, step by step, into any lower minimum that it reaches with its charge kept, either over less than 0.2 eV or, if that minimum is no hop away, by a way no higher than its lowest hop. The film wasn't annealed about it. At +1 it's the ion Cl⁻ at the chosen O's site, or within 2.5 Å of it. At −1, r²SCAN searched for a form that traps two further electrons on metals, of which one lies within 4.2 Å of that site or of the ion. Where there is none, or the level (+1/−1) lies over the conduction edge, it's a shallow donor as far as this search shows, and any such trap is at most metastable. Its starts had the ion at or beside its site, so that form and level are for an ion that has had no time to diffuse away. Parting into a neutral vacancy and a distant ion is often lower, and is estimated apart, where both were calculated. That adds the vacancy's formation energy to that of the added ion that is its cell's lowest in r²SCAN, with no interaction or barrier. Charge 0 wasn't searched, since all three traps of one electron that we tested gave it to the band in a larger cell. A formation energy has the Fermi level at the same method's conduction edge, counts Cl from ½Cl₂ and O from ½O₂ at rest, and has Kumagai and Oba's correction for a charge's images. A level (q/q′) is the Fermi level at which those charges' lowest forms tie. Unless they say otherwise, levels are counted from the same method's conduction edge in the perfect cell, with its atoms at rest, so a positive one is in the band. The valence edge is that cell's highest filled level, and a level under it means that the holes would rather be in the band. Two charges' forms may lie at different places, and what is calculated from both then includes the energy of that move. The edges are from a 2×2×2 mesh through Γ. Electrons that spread over more than a quarter of the atoms are the band's, and give no value. Atoms' charges and spins, lengths and harmonic wavenumbers are r²SCAN's, the last with all but the defect's own atoms held. A free energy adds the ideal gases, those atoms' modes and an O₂'s spin states, less the chosen O's three modes for each O of the film that those atoms include or replace, and no other change in the film's vibrations or edges. To see whether the glass itself had relaxed, each of r²SCAN's forms was undone and relaxed, which can miss a gain. A form one hop away wasn't, and may include one. It's the end of a hop that was recorded, and others may end lower. In, Ga and Zn count as bonded to O, F or N within 2.65, 2.35 and 2.5 Å, and to Cl within 0.35 more. Two anions are bonded within 2.1 Å, or 2.3 with Cl. A metal's count of O leaves out an added O₂. Its bond to O is broken or made if it passes that length by 0.15 Å on both sides. Coordinates are in Å from the middle of the defect's anions, or from the O that has most of a lone hole, as are a form's distances to the chosen site and to other forms. The film's change leaves out any atom that is added or taken out, with its bonds.", "film's_making": "The film is modelled by 8 cubic, periodic and stoichiometric cells of 174 atoms, with no surface and no hydrogen of their own. A learned potential cooled each from a melt, at 10 K/ps from 1,900 to 700 K, at no pressure. r²SCAN relaxed the cells to zero pressure, though a cube keeps a shear stress of about 1 GPa, and aged them: it put a vacancy (neutral, and +2) or a proton at each O, or a hydride beside each metal atom, relaxed, undid that and relaxed again, and kept any form that was over 0.04 eV lower with no O–O or metal–metal bond. A wider search can still find lower ones. A sputtered or ALD film isn't made so, and its structure may differ.", "known_errors": "At 30 sites of ten such defects in three compositions, r²SCAN's search was repeated with up to twice the starts and other random shakes. Of their 55 forms, 51 kept their energy within 0.05 eV. The other four differed by 0.3 to 0.5 eV (20 to 35% of r²SCAN's mean gap), two each way, so a search can miss a lower form. The two that fell were among the five traps beside F or Cl, so the level (+1/−1) may well be too high, there by 0.15 eV. In cells four times as large, relaxed again in r²SCAN at the lower cutoff and with no new search, 55 formation energies moved by 0.13 eV, and 39 levels by 0.12 (root mean squares; both about 9% of that gap). Those of charged added O, of two holes and of two trapped electrons moved by up to 0.5. At the same structures, 16 r²SCAN levels differed in VASP by 0.04 eV, and 47 formation energies by 0.08 (root mean squares; 3 and 6% of that gap). At 15 sites this defect's formation energy at +1 was higher there, by 0.13 eV (9%) on average, for a reason that we haven't traced. From each method's conduction edge, 27 two-electron levels of added O, and of N, F or Cl in an O's place, lay on average 0.60 eV higher in r²SCAN than in the RPA with G₀W₀'s edge, and 0.42 higher in HSE06 (20 and 14% of G₀W₀'s gap). DD-PBE0's and HISS's differed from the RPA's by 2 and 4% of it (root mean squares).", "lab_check": "No energy or level of this defect in an amorphous film was compared with a measurement, so those and their trends with composition are unchecked. In crystals, the enthalpies of making ZnCl₂, GaCl₃ and InCl₃ from their metals' oxides and Cl₂, with O₂ given off, were compared with measured ones, at 298 K and with r²SCAN's harmonic modes. HSE06's were 0.06 eV off for each Cl (a root mean square; 25% of these small enthalpies), within our bar of 0.2 eV, r²SCAN's 28%, DD-PBE0's 24% and HISS's 9%. HSE06's changes between metals were off by 12% of the measured changes, within our bar of 50%. None has dispersion, which would lower these open crystals, so errors may cancel there. HSE06's gap of amorphous InGaZnO₄ is 21% under measured ones, and DD-PBE0's and HISS's are 8 to 9% over.", "cell": {"atoms": "In12 Ga48 Zn12 O102", "side_Å": 13.08, "film's_density_g/cm³": 5.53}, "site": "cell 6, site 131 (Ga3), an O that was chosen at random, apart from its cell's others, though its defect then led to a lower form of the cell", "that_O_in_the_perfect_film": {"its_metals_(and_how_many_O_each_has)": "Ga at 1.86 Å (4 O), Ga at 1.90 Å (4 O), Ga at 2.01 Å (5 O)", "Bader_charge_e": -1.33, "electron's_potential_energy_over_the_mean_at_O_eV": -0.1, "atoms_within_3.5_Å_of_it_xyz": "O 0.00 0.00 0.00; Ga -1.73 0.24 -0.63; Ga 1.72 0.12 -0.79; Ga 0.36 -0.85 1.79; O 1.24 -2.09 0.66; O 2.32 1.24 0.60; O 0.20 1.09 2.53; O -1.46 1.29 -2.09; Ga 1.08 2.33 1.42; Zn 0.08 2.42 -1.71; O -2.73 1.03 0.72; O 1.55 1.24 -2.26; O -1.30 -1.38 2.37; O -0.09 3.05 0.16; O -2.73 -1.25 -1.00; In -1.77 1.76 2.39"}, "cell's_gap_eV": {"r²SCAN": 1.57, "HSE06": 2.72, "DD-PBE0": 3.86, "HISS": 3.65, "HSE06, relaxed": 2.82}, "calculated_static_permittivity_in_the_correction": 11.9, "charges": [{"charge": "+1", "starting_structures": "34", "it_is": "a chloride ion", "its_anions": [{"atom": "Cl", "its_metals_(and_how_many_O_each_has)": "Ga at 2.24 Å (3 O), Ga at 2.67 Å (4 O)", "Bader_charge_e": -0.67}], "from_the_chosen_site_Å": 0.62, "film's_change": {"furthest_move": "Ga by 1.17 Å", "move_over_0.5_Å": "1 Ga, 1 Zn and 1 O", "bonds_broken": "1 In–O", "bonds_made": "1 Ga–O and 1 Zn–O"}, "atoms_within_3.5_Å_xyz": "Cl 0.00 0.00 0.00; Ga -2.03 0.86 -0.43; Ga 0.51 -0.51 2.57; O 1.37 -1.76 1.50; O -1.45 1.87 -1.81; Ga 2.82 1.12 -0.53; O 2.36 1.61 1.17; Zn 0.20 2.80 -1.30; O -2.93 -0.66 -0.86; O -0.80 -1.42 -2.68; O 0.21 1.40 2.87; O 1.86 1.88 -1.87; O -2.75 1.35 1.18; Zn -1.95 -2.31 -1.30; O -1.19 -1.03 2.96; Ga 0.84 -3.23 0.43; Zn -1.15 0.58 -3.17; O -0.05 3.41 0.58; Ga 1.08 2.71 1.88", "its_own_atoms'_wavenumbers_cm⁻¹": [323, 162, 135], "formation_energy_eV": {"r²SCAN": 2.09, "HSE06": 2.41, "DD-PBE0": 2.87, "HISS": 2.87, "HSE06, relaxed": 2.44}, "of_which_the_images'_correction_in_r²SCAN_eV": 0.08, "to_add_for_a_free_energy_eV": {"against": "1 bar of Cl₂ and 0.2 bar of O₂"}}, {"charge": "−1", "starting_structures": "58, of which 26 shared their charge with a band, or had no bond to hold it", "it_is": "a chloride ion, with two electrons trapped near it", "its_anions": [{"atom": "Cl", "its_metals_(and_how_many_O_each_has)": "Ga at 2.24 Å (3 O), Zn at 2.82 Å (4 O)", "Bader_charge_e": -0.67}], "trapped_electrons": {"of_the_highest_filled_level": "Ga with 3 O has 27% (and gains 0.81 e), In with 5 O has 15% (and gains 0.38 e)", "closest_of_those_metals": "Ga–In at 2.80 Å, against 3.59 in the perfect film"}, "from_the_chosen_site_Å": 0.67, "film's_change": {"furthest_move": "O by 2.49 Å", "move_over_0.5_Å": "6 O and 4 Ga", "bonds_broken": "1 In–O, 1 Ga–O and 1 Zn–O", "bonds_made": "3 Ga–O and 2 Zn–O"}, "atoms_within_3.5_Å_xyz": "Cl 0.00 0.00 0.00; Ga 2.10 0.69 -0.39; Ga 0.75 -0.66 2.63; Zn 0.04 2.58 -1.13; O -1.16 -2.58 0.73; O -1.66 1.78 -1.77; O 1.69 1.76 -1.82; O -0.98 -1.65 -2.42; Ga -2.84 1.17 -0.59; O 2.40 1.81 1.05; Zn -1.30 0.31 -2.95; Zn -2.14 -2.28 -0.92; O -0.17 3.17 0.75; O 0.33 1.29 3.04; O -1.08 -0.96 3.00; O -3.27 -0.59 -0.79; O 3.32 -0.65 -0.56; O -2.98 1.29 1.25", "its_own_atoms'_wavenumbers_cm⁻¹": [296, 190, 130], "trapped_electrons'_Kohn–Sham_level_from_the_conduction_edge_eV": {"r²SCAN": -0.58, "HSE06": -1.22, "DD-PBE0": -2.21, "HISS": -1.76, "HSE06, relaxed": -1.28}, "formation_energy_eV": {"r²SCAN": 3.32, "HSE06": 3.21, "DD-PBE0": 2.76, "HISS": 3.15, "HSE06, relaxed": 3.16}, "of_which_the_images'_correction_in_r²SCAN_eV": 0.13, "to_add_for_a_free_energy_eV": {"against": "1 bar of Cl₂ and 0.2 bar of O₂"}}], "between_the_charges'_forms_in_r²SCAN_Å": {"+1 and −1": 0.3}, "levels_from_the_conduction_edge_eV": {"(+1/−1)": {"r²SCAN": 0.61, "HSE06": 0.4, "DD-PBE0": -0.05, "HISS": 0.14, "HSE06, relaxed": 0.36}}, "stablest_of_these_charges_at_the_conduction_edge,_before_any_hop": {"r²SCAN": "+1", "HSE06": "+1", "DD-PBE0": "−1", "HISS": "+1", "HSE06, relaxed": "+1"}, "those_methods_agree_on_it": false, "notes": ["Adding this defect and undoing it lowered the cell by 0.16 eV in r²SCAN, so the search began again from the lower cell, in which the chosen O may have moved, and all values are counted from that.", "At charge −1, the film doesn't go back once the defect is undone, but in r²SCAN stays 0.26 eV over where it began.", "In r²SCAN, HSE06, HISS and relaxed HSE06 it's a shallow donor here, unless the ion can leave its site behind, and this form at −1 is at most metastable."], "note_on_the_runs": "A run of rough relaxations has up to four, with the time of all and the steps of the longest.", "run_times": ["rough r²SCAN relaxations of a search, in our DFT code, 88 runs (174 atoms): 73 to 2,576 s each on 4 vCPUs (AMD EPYC, AMD EPYC 9755, Intel Xeon).", "relaxations with a learned potential, and not DFT, 2 runs (174 atoms): 7 to 11 s each on one shared H100.", "r²SCAN relaxation and single point, in our DFT code, 9 runs (174 atoms): 146 to 853 s each on 8 vCPUs (AMD EPYC, Intel Xeon).", "single points in HSE06, DD-PBE0, HISS, with the search for lower states, in our DFT code, 5 runs (174 atoms): 39 to 59 s each on one H100.", "HSE06 relaxation and single point, in our DFT code, 5 runs (174 atoms): 25 to 37 s each on one H100.", "r²SCAN force constants by finite differences, in our DFT code, 6 runs (174 atoms): 156 to 679 s each on 8 vCPUs (AMD EPYC, Intel Xeon).", "the molecule Cl₂ in each method, with its modes, in our DFT code (2 atoms): 507 s on 8 vCPUs (Intel Xeon).", "the molecule O₂ in each method, in our DFT code (2 atoms): 68 s on one H200.", "single points in r²SCAN, HSE06, DD-PBE0, HISS, with the search for lower states, in our DFT code (174 atoms): 142 s on one H100.", "single points in HSE06, with the search for lower states, in our DFT code (174 atoms): 42 s on one H100."]}